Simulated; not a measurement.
{"formula": "ZnTiO3", "space_group": "P-1", "property": "relaxed structure and formation energy", "method": {"name": "r²SCAN", "program": "dft", "known_error": "On oxides and halides in our tests, it missed measured formation enthalpies by 0.07 eV per atom and volumes by 1% on average. Its competing phases and elements may have used any of our builds. Put on one zero, their energies agreed within 0.13 meV per atom in nine of ten, but about one magnetic run in fifty ended in another state."}, "notes": ["A learned potential took the relaxation's first steps, and DFT finished it. No distortion of lower symmetry was looked for, except any that an order of spins or orbitals brings, so the crystal may be unstable against one.", "The hull is built from a list of measured and predicted phases of these elements, in the same method. Most of those were relaxed by a learned potential and then loosely by DFT, which in a few left the potential's cell as it was.", "In our tests the cohesive energies of 22 transition metals missed by 0.4 eV per atom on average, and a compound carries its elements' errors in proportion.", "A label such as O1 counts that element's sites, in the structure's order.", "The formation energy is relative to hcp Zn, ω-Ti (lower in r²SCAN than its usual form) and O₂ molecules.", "The relaxed crystal is itself among the listed phases, one from the Materials Project.", "In a wide-gap oxide of Ti, V, Nb, Ta, Mo or W, the gap in r²SCAN is typically 0 to 15% below the measured edge of absorption, by our tests."], "values": {"formation_energy_eV_per_atom": -2.529, "energy_above_hull_meV_per_atom": 135, "cohesive_energy_eV_per_atom": 5.47, "band_gap_eV": 3.64, "gap_is_direct": false, "least_direct_gap_eV": 3.69, "density_g_per_cm3": 3.8, "volume_Å3_per_atom": 14.11, "magnetic_order": "none", "dimensions_of_bonding": 3, "is_polar": false, "nearest_neighbours_Å": {"Ti–O": 1.76, "Zn–O": 1.91}, "neighbours": {"Zn": "5 O at 1.91 to 2.19 Å [distorted ZnO₅ trigonal bipyramid]", "Ti": "5 O at 1.76 to 2.00 Å", "O1": "2 Ti at 1.96 and 2.00 Å and 2 Zn at 2.03 and 2.18 Å", "O2": "1 Ti at 1.76 Å and 2 Zn at 1.91 and 2.19 Å", "O3": "2 Ti at 1.84 and 1.99 Å and 1 Zn at 1.96 Å"}, "shortest_distances_of_other_pairs_Å": {"Ti–Ti": 2.89, "Zn–Ti": 2.89, "Zn–Zn": 2.97}, "lowest_mixture_of_other_formulas": [{"formula": "Zn2Ti3O8", "space_group": "P4_332", "share_of_atoms": 0.867, "formation_energy_eV_per_atom": -2.822, "structure_is_from": "the Materials Project"}, {"formula": "ZnO", "space_group": "P6_3mc", "share_of_atoms": 0.133, "formation_energy_eV_per_atom": -1.636, "structure_is_from": "the Materials Project"}], "energy_above_that_mixture_meV_per_atom": 135}, "measured": ["Measured on ZnTiO3 (R-3): band gap 3.06 eV.", "Measured on ZnTiO3 (R-3): band gap 3.1 eV.", "Measured on ZnTiO3 (R-3): density 5.12 g/cm³ (298 K).", "Measured on ZnTiO3 (R-3): density 5.16 g/cm³.", "Measured on ZnTiO3 (R-3): formation enthalpy -309.1 kcal/mol (298 K).", "Measured on ZnTiO3 (R-3): formation enthalpy -309.1 kcal/mol, or -2.681 eV/atom (298 K)."], "structure": {"cell": {"a": 5.492, "b": 5.459, "c": 5.725, "alpha": 67.99, "beta": 65.25, "gamma": 70.11}, "sites": [["Zn", "2i", 0.0532, 0.4194, 0.2556], ["Ti", "2i", 0.2517, 0.9081, 0.0815], ["O", "2i", 0.0456, 0.7708, 0.9583], ["O", "2i", 0.1978, 0.6547, 0.3881], ["O", "2i", 0.3953, 0.1533, 0.1518]], "relaxed_in": "r²SCAN", "before_relaxation": {"source": "a calculated one from the Alexandria database", "space_group": "P-1", "cell": {"a": 5.542, "b": 5.549, "c": 5.837, "alpha": 67.64, "beta": 65.12, "gamma": 70.26}, "sites": [["Zn", "2i", 0.0561, 0.419, 0.2551], ["Ti", "2i", 0.2504, 0.9093, 0.0819], ["O", "2i", 0.0449, 0.7721, 0.9609], ["O", "2i", 0.1955, 0.6585, 0.3889], ["O", "2i", 0.3961, 0.1541, 0.1475]]}}, "notes_on_the_results": {"notes": ["Through its 5 O, Zn shares edges with 2 Zn and 2 Ti, and corners with 4 Ti. Through its 5 O, Ti shares edges with 2 Zn and 2 Ti, and corners with 4 Zn.", "Another structure of this formula, one from the Materials Project in space group R-3, lies 126 meV per atom below the crystal. That structure has a formation energy of −2.655 eV per atom and 10.3 Å³ per atom, and is listed with 10 atoms in its primitive cell. On its own mesh of k-points, that structure's gap is 3.5 eV in r²SCAN. The Materials Project or the COD lists a sample in that space group.", "No moments survive from a start with parallel spins.", "The band gap is indirect, from a point near k = (−0.32, 0.2, 0.02) to a point near k = (0.17, 0.16, 0.24). The least direct gap lies at a point near k = (0.13, 0.15, 0.2). Here k is in the reciprocal axes of the conventional cell."]}, "run_times": {"relaxation_and_ground_state": ["The learned potential PET-MAD, first guess at the structure, which DFT may not use (10 atoms): 17 s on 4 vCPUs (AMD EPYC).", "r²SCAN single point (10 atoms, 80 k-points, spin-polarised): 12 s on 4 vCPUs (AMD EPYC).", "r²SCAN single point (10 atoms, 294 k-points): 8 s on 16 vCPUs (AMD EPYC).", "r²SCAN relaxation (10 atoms, 80 k-points, 5 steps): 7 s on 16 vCPUs (AMD EPYC).", "r²SCAN single point with band energies (10 atoms, 80 k-points, bands at 247 k-points): 11 s on 16 vCPUs (AMD EPYC).", "r²SCAN single point with band energies, 2 runs (10 atoms, 80 k-points): 11 s (bands at 53 k-points) and 12 s (bands at 45 k-points) on 4 vCPUs (AMD EPYC).", "Together these used 10 vCPU-minutes."]}}